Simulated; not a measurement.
{"formula": "CaRuIr2Ga4", "space_group": "R-3m", "property": "Mössbauer parameters", "of": {"nucleus": "99Ru"}, "method": {"name": "r²SCAN", "program": "dft", "known_error": "In our tests its isomer shifts missed 11 measured ones by 0.06 mm/s on average, of a range of 1.9."}, "notes": ["The parameters are for atoms at rest. Velocities are for the γ ray of 89.4 keV. The coupling is eQVzz, for the excited level's tabulated quadrupole moment Q of +231 mb (Stone, IAEA, INDC(NDS)-0833, 2021).", "The isomer shift is against Ru metal, from the density at the nucleus by a straight line that is fitted to the measured shifts of 11 sites. Four of those are complex ions, which we calculated in salts of our own choice. We haven't compared this nucleus's calculated couplings with measured ones.", "Spin–orbit coupling is left out, which can move the gradients at and beside Ir. In our tests it moved some heavy elements' by next to nothing, and Bi's in Bi₂Se₃ by over half."], "values": {"sites": {"Ru": {"isomer_shift_mm_per_s": -0.71, "quadrupole_coupling_mm_per_s": -0.2, "Vzz_1e21_V_per_m2": -2.55, "asymmetry": 0, "Vzz_axis": "along c (towards a neighbouring Ga)"}}}, "structure": {"cell": {"a": 4.19, "c": 26.409}, "sites": [["Ca", "3a", 0, 0, 0], ["Ru", "3b", 0, 0, 0.5], ["Ir", "6c", 0, 0, 0.2372], ["Ga", "6c", 0, 0, 0.1333], ["Ga", "6c", 0, 0, 0.404]], "relaxed_in": "r²SCAN", "starting_structure": "a calculated one from the Alexandria database"}, "ground_state": {"method": "r²SCAN", "program": "dft", "energy_above_hull_meV_per_atom": 49, "magnetic_order": "none"}, "notes_on_the_results": {"notes": ["By Löwdin's projections, Ru's d orbitals hold 7.60 electrons, and dxy + dx²−y² − (dxz + dyz)/2 − dz² is −0.02, with z along the axis of Vzz. These counts move charge from anions to cations, so they compare only between sites with like neighbours, and to about 0.03 electron. A positive imbalance makes Vzz more positive, but uneven p orbitals, which aren't counted, often outweigh it."]}, "run_times": {"this_property": ["r²SCAN single point with electric field gradients (8 atoms, 3,200 k-points): 19 s on 16 vCPUs (AMD EPYC).", "r²SCAN single point with electric field gradients (8 atoms, 1,350 k-points): 27 s on 4 vCPUs (AMD EPYC).", "r²SCAN single point (8 atoms, 722 k-points): 23 s on 4 vCPUs (AMD EPYC).", "Together these used 8.4 vCPU-minutes."]}}